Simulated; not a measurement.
{"formula": "MgCdO2", "space_group": "R-3m", "property": "point defect", "of": {"defect": "interstitial O"}, "method": {"name": "HSE06 supercell at one k-point, with the atoms held where r²SCAN left them after a search in PBEsol, and corrected for its size", "program": "VASP 6.6.1, with our DFT code for the band gap and the permittivities, and pydefect 0.10.1 for the correction"}, "notes": ["Charges from +2 to −2 were calculated, in a supercell of 72 atoms whose images lie 9.5 Å apart. There, at one mean-value k-point, away from Γ, VASP relaxed 15 defect structures with PBEsol, and then, with r²SCAN, the best at each charge that the defect held. A relaxation stops, often at its first step in the second functional, once it is predicted to gain under 4 meV more in the first or 8 meV in the second, and that gain is counted. One that runs out of steps may have up to 50 meV left. The size correction (after Kumagai and Oba) uses a static permittivity of 13.5 to 14.9 by axis.", "Each charge's spin was chosen at a k-point that splits degenerate levels, and in PBEsol unless another came close there, so a higher one may be the true one. Only its likeliest places were calculated, so a lower one may have been missed. Only the nearest neighbours are listed, so longer bonds may be left out.", "The remaining notes are on the crystal's structure and ground state.", "The gap of an oxide of Zn, Cd, In or tetravalent Sn in r²SCAN is often half the real one."], "caution": "Some of these results are doubtful; see the notes after them.", "values": {"host_band_gap_eV": 2.93, "stable_charges": [1, 0], "transition_levels": [{"charges": "+1/0", "above_valence_band_eV": 0.3, "below_conduction_band_eV": 2.63}]}, "structure": {"cell": {"a": 3.139, "c": 15.717}, "sites": [["Mg", "3a", 0, 0, 0], ["Cd", "3b", 0, 0, 0.5], ["O", "6c", 0, 0, 0.2604]], "relaxed_in": "r²SCAN", "starting_structure": "a calculated one from the Open Quantum Materials Database"}, "ground_state": {"method": "r²SCAN", "program": "our DFT code", "energy_above_hull_meV_per_atom": 59, "magnetic_order": "none"}, "notes_on_the_results": {"notes": ["VASP then ran HSE06 on three of the defect's structures and on the perfect cell, with the atoms held. Those are the states that were stable in r²SCAN or might become so, and the hybrid hasn't tested any other charge. The valence-band top is the perfect cell's highest level, moved by r²SCAN's step from its k-point to the true top, and the gap of 2.9 eV is HSE06's by our DFT code.", "As the Fermi level rises through the gap, the defect's charge goes from +1 to 0. (+1/0) lies 0.30 eV above the valence-band top and 2.63 eV below the conduction-band bottom. No negative state was found to be stable in the gap.", "Counting from the valence-band top, the study from r²SCAN's energies, in the same gap, has no level in the gap.", "At a charge of 0, it has 1 O at 1.47 Å, and one O atom has moved 0.8 Å away from it. At a charge of +1, with one unpaired electron and 43% of the atoms' spin on two O, it has 1 O at 1.42 Å, and one O atom has moved 0.8 Å away from it.", "At a charge of +1, HSE06 leaves a force of 2.1 eV/Å, net of any in the perfect cell, on an atom, so that state might gain up to some tenths of an eV by relaxing.", "HSE06 often makes so wide a gap too narrow, by a few tenths of an eV or, in the widest, by over 2 eV, so levels may lie further from one edge or both than is given, and one just inside the true gap may be missed."], "on_the_method": {"known_error": "This sort of defect wasn't checked systematically, but donors' levels deeper than 0.1 eV were 0.3 eV from measured ones on average, and anion vacancies' 0.5 eV."}}, "run_times": {"this_property": ["Our DFT code, r²SCAN single point (4 atoms, 256 k-points): 2 s on 4 vCPUs (Intel Xeon 6975P-C).", "Our DFT code, HSE06 single point with band energies (4 atoms, 256 k-points, bands at 2 k-points): 16 s on 16 vCPUs (AMD EPYC).", "Our DFT code, r²SCAN single point with band energies (4 atoms, 500 k-points, bands at 4 k-points): 9 s on 4 vCPUs (Intel Xeon Platinum 8124M).", "Our DFT code, r²SCAN DFPT Γ-point phonons, permittivity and Born charges with their ground state (4 atoms, 432 k-points, further k-points of its own for the field's response): 20 s on 4 vCPUs (Intel Xeon 6975P-C).", "pydefect, finite-size charge corrections, 16 runs: 2 to 3 s each on 4 vCPUs, summing to 39 s.", "Its runs, timed or not, include those on the perfect crystal, and the semilocal search for the defect's structures."]}}